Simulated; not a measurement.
{"formula": "HfZrRu2", "space_group": "Fm-3m", "property": "optical response and colour of a metal", "method": {"name": "r²SCAN", "program": "dft", "known_error": "In our tests on 21 metals, its reflectance near 633 nm missed the measured one by 4 percentage points in the median, but by 19 to 28 in copper, TiN and AuAl₂, and in an earlier test by 38 in VN."}, "notes": ["The spectrum is that of independent particles, without local fields or spin–orbit coupling. The free electrons' damping isn't calculated, but taken as 0.1 eV. The transitions between bands are smeared by 0.1 eV, and their lifetimes, which would smooth peaks and dips, are left out.", "A reflectance is a flat surface's at normal incidence, and the colour is that of its mirror reflection in daylight. They and ε are means over polarisations. The film is free-standing and has that mean ε, and the sunlight is AM1.5G. The sphere is far smaller than the wavelength, and a value for a range is a mean over photon energy. The dip is the lowest clear local minimum from 390 to 750 nm, and its place is only rough.", "The lowest plasmon is taken as the first energy at which ε₁ rises through zero with an ε₂ under 2, or under 5 if that zero is sharp. The strongest peak of energy loss can lie far higher. Over 8 eV ε₁ often grazes zero, so the plasmon can be many eV wide, and another zero could have counted. Its energy hasn't been tested against measurement."], "structure": {"cell": {"a": 6.49}, "sites": [["Hf", "4a", 0, 0, 0], ["Zr", "4b", 0.5, 0.5, 0.5], ["Ru", "8c", 0.25, 0.25, 0.25]], "relaxed_in": "r²SCAN", "starting_structure": "a calculated one from the Materials Project"}, "values": {"unscreened_plasma_energy_of_free_electrons_eV": 4.19, "lowest_plasmon_eV": 12.84, "interband_onset_eV": null, "reflectance_percent": {"450 nm": 47, "550 nm": 50, "633 nm": 54, "650 nm": 54}, "permittivity_at_633_nm": {"ε1": 6.1, "ε2": 24}, "dip_in_reflectance": {"wavelength_nm": 450, "reflectance_percent": 47}, "interband_ε2": {"0.5 eV": 22, "0.75 eV": 38, "1 eV": 26, "1.25 eV": 24, "1.5 eV": 22, "2 eV": 23, "3 eV": 18, "5 eV": 15}, "colour_CIELAB": {"L*": 76, "a*": 2, "b*": 4, "C*": 4}, "sunlight_absorbed_by_an_opaque_piece_percent": 46, "daylight_through_a_10_nm_film_percent": 22, "absorption_of_a_small_sphere_in_water_um2_per_um3": {"400 to 700 nm": 10, "700 to 1350 nm": 4.7}, "mean_interband_ε2_from_800_to_2500_nm": 28}, "ground_state": {"method": "r²SCAN", "program": "dft", "energy_above_hull_meV_per_atom": 1, "magnetic_order": "none"}, "notes_on_the_results": {"notes": ["The mean ε₁ first rises through zero at 0.94 eV, but with an ε₂ of 29 that is too damped to count as a plasmon. The lowest zero that is sharp, or has little loss, is the plasmon at 12.84 eV.", "Up to 8 eV, the mean ε₂ of the transitions between bands has local peaks of 40 at 0.7 eV, 24 at 3.8 eV and 15 at 6.2 eV. It is already over 1 at 0.3 eV, the lowest energy that is looked at, so no onset is given. A clear window, in which it stays under 1 just above the plasmon, is looked for only where the plasmon lies under 5 eV.", "Between 0.5 and 5 eV, a small sphere of it in water absorbs with its most prominent peak at 4.60 eV, where its cross-section for each volume is 33 μm² per μm³ and ε is −2.2 + 15i. The sphere's plasmon needs ε₁ near −3.5 and a small ε₂."]}, "run_times": {"this_property": ["r²SCAN single point with independent-particle optics (4 atoms, 1,024 k-points, 41 empty bands, k·p interpolation between the k-points): 1.9 min on 4 vCPUs (AMD EPYC)."]}}